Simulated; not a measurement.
{"material": "amorphous C₈₁H₁₉ at 3.217 g/cm³", "family": "covalent amorphous films", "design": {"base": "C", "second": "H", "second_percent": 19, "third": null, "third_percent": 0, "fourth": null, "fourth_percent": 0, "packing": 105}, "nominal_atomic_percent": {"C": 81.0, "H": 19.0}, "method": "One cell of this glass, which learned potentials quenched from the melt and DFT then relaxed. One cell's values scatter about the glass's. Springs hindered gas molecules from forming while it was hot, and where there is Si they also hinder any O from bonding to C or H. The density is an input. So fast a quench leaves far more dangling bonds than a real film has, and the composition may really crystallise or unmix. VASP then calculated the cells in r²SCAN+rVV10 at one k-point, without spin. A cell counts as relaxed if no force is over 0.15 eV/Å. A learned potential proposes how the ions follow a strain or a field, and directions in which it slides are pinned. That can leave one cell's modulus a fifth too high. The moduli are Voigt's averages, an upper bound. Neighbours are counted within 0.4 Å of the sum of their covalent radii but not across four-membered rings, and their means are over the atoms other than hydrogen. The mean bond length averages each kind of bond's median, and leaves out bonds to hydrogen. The formation energy is from the elements' crystals and molecules, whose runs had their own cutoff and k-meshes, with no correction. The electrons' responses are plain r²SCAN's. The spectrum is of independent electrons on a finer mesh, with the empty bands raised by HSE06's shift. The index is at 633 nm, from ε∞ in a finite field, with that spectrum's dispersion. A defect's absorption can pull a cell's index below √ε∞.", "check_against_measurements": {"summary": "Against measurements on deposited films, at their measured densities, this method's mean error, and its root-mean-square error in a change, were: Young's modulus 15% high and 31% (9 cases, and 4 with no value); index 31% high and 76% (10 cases, and 7 with no value); dielectric constant κ 4% low and 23% (13 cases, and 1 with no value). Over amorphous materials of all sorts, they were 1% high and 2% for 50 bond lengths, and 1% high and 13% for 53 coordination numbers. The index did no better than predicting no change. No formation energy or thermal conductivity was compared.", "properties": {"Young's modulus": {"bar": "missed, with an error in a change of 31%, against a bar of 22% and 143% for predicting no change", "least_change_taken_as_resolved": "37%"}, "dielectric constant κ": {"bar": "missed, with an error in a change of 23%, against a bar of 15% and 40% for predicting no change", "least_change_taken_as_resolved": "27%"}, "mean bond length": {"bar": "missed, with an error in a change of 2.7% among films, against a bar of 2% and 22% for predicting no change", "least_change_taken_as_resolved": "4%"}, "mean coordination number": {"bar": "missed, with an error in a change of 13% (15% among films), against a bar of 10% and 69% for predicting no change", "least_change_taken_as_resolved": "17%"}}, "failed": {"refractive index": "an error in a change of 76%, against a bar of 3.5% and 18% for predicting no change"}}, "atoms_in_the_cell": {"C": 94, "H": 22}, "density_g_per_cm3": 3.217, "youngs_modulus_gpa": 821.092, "mean_coordination": 3.83, "mean_bond_length_angstrom": 1.5, "formation_energy_ev_per_atom": 0.527, "pressure_gpa": 39.566, "bulk_modulus_gpa": 447.404, "shear_modulus_gpa": 343.804, "hse06_gap_between_levels_at_gamma_ev": 1.014, "failures": ["It gave no response to a field. Its ε∞ was very uneven or far too large, as a level in the gap can make it, and is left out."], "structure_from_the_learned_potential": {"cubic_cell_side_angstrom": 8.407, "positions_angstrom": {"C": [[1.534, 7.176, 2.981], [4.947, 0.835, 7.021], [4.643, 3.684, 2.48], [0.81, 1.149, 5.686], [0.456, 2.381, 1.578], [0.547, 4.83, 3.07], [7.755, 2.124, 3.685], [7.039, 5.753, 1.906], [7.347, 3.424, 0.101], [1.388, 3.39, 4.952], [6.872, 2.833, 2.691], [1.844, 2.791, 7.735], [7.142, 0.886, 4.283], [1.184, 3.588, 3.49], [0.778, 0.327, 8.319], [5.241, 0.413, 0.879], [5.13, 6.523, 2.214], [6.014, 4.826, 4.042], [7.774, 3.392, 1.55], [0.958, 7.437, 7.69], [5.714, 5.579, 1.146], [3.658, 6.157, 2.447], [3.667, 1.172, 7.637], [5.799, 5.947, 8.128], [3.031, 4.529, 6.69], [5.312, 3.433, 7.055], [4.888, 0.281, 5.664], [3.49, 2.611, 3.071], [4.917, 6.952, 7.55], [3.485, 7.011, 8.251], [0.502, 6.72, 0.66], [3.931, 1.276, 0.677], [7.376, 7.623, 6.432], [7.464, 2.624, 6.207], [7.584, 7.042, 1.293], [3.918, 3.475, 6.995], [2.814, 1.283, 2.844], [3.577, 0.204, 3.556], [3.718, 4.288, 4.518], [2.804, 6.212, 1.033], [5.688, 0.991, 4.481], [1.11, 8.168, 5.35], [1.53, 1.28, 3.571], [8.162, 4.787, 1.869], [2.465, 4.441, 5.265], [7.897, 1.64, 5.229], [3.505, 0.477, 5.163], [3.604, 4.694, 3.054], [1.644, 7.215, 1.454], [0.84, 8.235, 3.798], [2.395, 7.182, 7.222], [7.694, 8.092, 3.628], [0.642, 2.259, 3.024], [1.755, 1.948, 4.949], [1.657, 0.21, 0.989], [4.368, 6.45, 4.993], [3.091, 2.304, 6.979], [6.832, 5.483, 7.449], [2.275, 3.738, 1.351], [3.941, 2.785, 4.524], [0.137, 3.698, 5.79], [5.103, 7.193, 5.977], [1.166, 5.877, 3.568], [7.706, 2.272, 7.647], [1.857, 4.306, 7.539], [2.536, 3.718, 2.734], [7.179, 8.129, 2.198], [0.35, 7.276, 6.334], [2.541, 7.852, 5.716], [0.615, 5.892, 5.88], [5.577, 8.289, 7.931], [2.966, 7.204, 3.388], [5.406, 2.558, 4.654], [6.897, 6.957, 4.192], [4.846, 5.084, 4.979], [6.049, 3.007, 5.977], [5.056, 4.192, 1.079], [6.498, 7.107, 5.501], [2.576, 1.226, 1.368], [5.796, 3.51, 3.405], [0.464, 5.277, 0.667], [1.819, 5.723, 4.91], [0.554, 4.684, 6.826], [7.983, 4.749, 7.948], [3.104, 1.887, 5.427], [5.589, 8.021, 2.13], [1.963, 4.891, 0.568], [5.85, 3.376, 0.051], [6.296, 6.014, 3.205], [7.907, 0.924, 8.024], [4.998, 0.493, 3.219], [2.919, 6.729, 4.829], [1.841, 2.512, 0.826], [6.983, 8.346, 7.507]], "H": [[8.388, 1.51, 1.186], [3.555, 5.449, 6.797], [5.59, 1.667, 7.033], [5.69, 2.361, 0.326], [6.878, 4.743, 4.662], [7.003, 7.244, 0.392], [5.992, 1.189, 0.976], [4.207, 2.287, 0.905], [2.261, 6.192, 6.893], [5.159, 4.881, 5.969], [6.351, 2.025, 2.193], [0.786, 2.5, 7.451], [7.426, 0.672, 1.782], [2.932, 0.422, 7.492], [4.785, 6.927, 4.121], [3.597, 7.887, 0.439], [0.949, 1.238, 6.736], [6.793, 5.467, 6.384], [7.973, 4.22, 5.06], [4.115, 4.339, 0.55], [4.94, 1.423, 2.673], [8.207, 5.755, 5.196]]}}, "structure_relaxed_by_dft": {"cubic_cell_side_angstrom": 8.407, "positions_angstrom": {"C": [[1.536, 7.177, 2.974], [4.944, 0.835, 7.035], [4.639, 3.666, 2.484], [0.807, 1.149, 5.679], [0.461, 2.377, 1.577], [0.56, 4.827, 3.063], [7.746, 2.114, 3.678], [7.047, 5.749, 1.913], [7.36, 3.432, 0.097], [1.387, 3.391, 4.95], [6.875, 2.841, 2.685], [1.839, 2.791, 7.726], [7.144, 0.885, 4.263], [1.192, 3.587, 3.479], [0.766, 0.32, 8.381], [5.245, 0.406, 0.887], [5.137, 6.512, 2.225], [6.01, 4.823, 4.054], [7.774, 3.396, 1.549], [0.949, 7.438, 7.703], [5.73, 5.574, 1.161], [3.659, 6.147, 2.447], [3.663, 1.172, 7.652], [5.791, 5.935, 8.127], [3.035, 4.547, 6.687], [5.328, 3.445, 7.048], [4.896, 0.287, 5.67], [3.495, 2.611, 3.062], [4.916, 6.946, 7.546], [3.484, 7.007, 8.231], [0.506, 6.715, 0.645], [3.932, 1.268, 0.687], [7.373, 7.637, 6.415], [7.418, 2.607, 6.211], [7.582, 7.034, 1.29], [3.908, 3.489, 7.039], [2.821, 1.284, 2.847], [3.578, 0.206, 3.562], [3.712, 4.294, 4.513], [2.81, 6.195, 1.028], [5.686, 0.997, 4.479], [1.116, 8.17, 5.348], [1.534, 1.284, 3.575], [8.179, 4.788, 1.863], [2.461, 4.443, 5.265], [7.887, 1.643, 5.224], [3.51, 0.485, 5.168], [3.601, 4.692, 3.043], [1.665, 7.191, 1.445], [0.854, 8.243, 3.791], [2.39, 7.191, 7.208], [7.715, 8.087, 3.633], [0.639, 2.259, 3.023], [1.756, 1.951, 4.956], [1.677, 0.198, 0.992], [4.362, 6.456, 4.989], [3.097, 2.311, 6.986], [6.838, 5.495, 7.444], [2.328, 3.731, 1.31], [3.931, 2.793, 4.517], [0.131, 3.698, 5.787], [5.097, 7.188, 5.984], [1.172, 5.872, 3.564], [7.657, 2.258, 7.651], [1.858, 4.326, 7.533], [2.536, 3.712, 2.721], [7.176, 8.115, 2.206], [0.354, 7.288, 6.327], [2.542, 7.855, 5.717], [0.606, 5.897, 5.876], [5.59, 8.287, 7.935], [2.966, 7.203, 3.39], [5.396, 2.558, 4.629], [6.913, 6.945, 4.201], [4.835, 5.092, 4.976], [6.029, 3.038, 5.96], [5.084, 4.198, 1.096], [6.489, 7.099, 5.494], [2.581, 1.228, 1.38], [5.796, 3.503, 3.41], [0.474, 5.263, 0.66], [1.816, 5.726, 4.914], [0.553, 4.686, 6.821], [7.985, 4.749, 7.943], [3.108, 1.895, 5.436], [5.595, 8.012, 2.139], [1.967, 4.896, 0.554], [5.856, 3.386, 0.052], [6.288, 6.013, 3.211], [7.927, 0.935, 8.016], [5.0, 0.493, 3.216], [2.915, 6.733, 4.83], [1.811, 2.505, 0.829], [6.997, 8.389, 7.465]], "H": [[8.374, 1.502, 1.237], [3.561, 5.467, 6.784], [5.56, 1.677, 7.091], [5.683, 2.362, 0.311], [6.863, 4.728, 4.695], [6.97, 7.2, 0.427], [5.991, 1.188, 0.981], [4.203, 2.28, 0.916], [2.233, 6.201, 6.889], [5.145, 4.896, 5.968], [6.372, 2.026, 2.184], [0.883, 2.481, 7.351], [7.423, 0.662, 1.797], [2.918, 0.438, 7.511], [4.785, 6.929, 4.13], [3.57, 7.89, 0.404], [0.928, 1.22, 6.727], [6.786, 5.483, 6.377], [7.951, 4.205, 5.063], [4.141, 4.356, 0.592], [4.946, 1.411, 2.665], [8.196, 5.767, 5.197]]}}, "run_times": ["melt and quenches on learned NEPs in LAMMPS, and an anneal on PET-MAD-S 1.6, 6 runs (115 to 116 atoms): 7,447 to 7,952 s each on 4 vCPUs (AMD EPYC).", "r²SCAN+rVV10 relaxation in VASP, 6 runs (115 to 116 atoms): 227 to 827 s each on 16 vCPUs (AMD EPYC, Intel Xeon).", "r²SCAN response to a field in VASP, 2 runs (116 atoms): 429 to 1,479 s each on 16 vCPUs (AMD EPYC, Intel Xeon).", "r²SCAN+rVV10 force constants in VASP, 2 runs (116 atoms): 300 to 527 s each on 16 vCPUs (Intel Xeon).", "r²SCAN+rVV10 elastic constants in VASP, 6 runs (115 to 116 atoms): 361 to 1,569 s each on 16 vCPUs (AMD EPYC, Intel Xeon).", "HSE06 levels in VASP, 4 runs (115 to 116 atoms): 45 to 233 s each on 16 vCPUs (AMD EPYC, Intel Xeon).", "r²SCAN optical spectrum in VASP, 4 runs (115 to 116 atoms): 234 to 422 s each on 16 vCPUs (AMD EPYC, Intel Xeon).", "r²SCAN response to a field in VASP, with no result, 2 runs: 42 to 53 s each on 16 vCPUs (AMD EPYC)."]}